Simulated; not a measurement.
{"material": "TiNi on ZnTe(110)", "family": "metallic compounds on III–V and II–VI semiconductors", "design": {"semiconductor": "ZnTe", "face": "(110)", "contact": "TiNi"}, "name": "TiNi on ZnTe(110)", "semiconductor": "ZnTe", "semiconductor_face": "(110)", "contact": "TiNi", "contact_structure": "relaxed from COD 9010010", "contact_space_group": "P2_1/m", "spin": "none, so any magnetic order is left out", "terminating_element": null, "segregated_element": null, "method": "Periodic cells of alternating semiconductor and contact, each with two interfaces and its own orientation of the contact, which takes the strain. The learned potential PET-MAD chose each cell's endings and arrangement. Our DFT code then relaxed all but the semiconductor's middle in r²SCAN (PAW, 480 eV). A barrier joins r²SCAN's Fermi level to the bulk's HSE06 band edges through the electrostatic potential in that middle, with spin–orbit coupling in the valence edge. It and the interface energy are means of the cell's two interfaces. The interface energy is against the bulk semiconductor and the strained contact, whose strain energy is the learned potential's, at the chemical potentials given, which are in the middle of any range that is left free, and against the pure element for any added atoms. That with no reservoir has each cell at the potentials that favour it least, of those that the two crystals allow. A relaxation has settled once its forces are under 0.12 eV/Å and the next step promises under 0.03 eV, or once they are under 0.35 eV/Å and two steps have gained under 0.03 eV.", "check_against_measurements": {"summary": "This method failed its comparison with measurements on such contacts. Against 47 published barriers of cleanly laid contacts on III–V crystals, nearly all pure metals and two on an antimony-covered face, it was 0.30 eV off (root mean square), and 0.19 eV too low on average. The difference between two contacts on one crystal was 0.22 eV off, which is worse than the 0.17 eV of predicting none, though the difference between two semiconductors under one metal did beat that. These compounds, the ordered alloys and interface energies are unchecked. So these values are this method's, and aren't known to be a real contact's.", "properties": {}}, "notes": ["with one cell, the barrier is that of the arrangement found, and another search could give a different one", "every interface is clean and at 0 K; the search lets the outer 3 to 4 Å of each crystal mix, which for a reactive metal can take up most or all of the contact, as that may be only 11 Å thick", "the search is short and can miss the lowest arrangement, and the barriers have no image lowering or band bending", "the k-mesh is shifted to leave out the zone's centre, so states at a band's very edge aren't sampled; a negative barrier means that the Fermi level lies in the band, and its size is rough", "VASP supplied the band edges' small steps from the k-mesh to the true extrema, and the spin–orbit shift", "the comparison with measurements above has no II–VI crystal; in a separate one, electron barriers on ZnS, ZnTe and CdTe were nearly 0.4 eV too low"], "caution": "Some of these results are doubtful; see the notes after them.", "electron_barrier_eV": 0.77, "hole_barrier_eV": 1.19, "hse06_band_gap_eV": 1.96, "interface_energy_J_per_m2": 0.65, "interface_energy_with_no_reservoir_J_per_m2": 1.39, "values_are": "means over the cells", "cells_without_a_result": 0, "barrier_standard_error_eV": 0.14, "barrier_standard_error_is": "from the 0.14 eV by which such a contact's cells usually scatter", "chemical_potentials_against_the_elements_eV": {"Zn": -0.57, "Te": -0.57, "Ti": -0.41, "Ni": -0.41}, "cells": [{"contact_face": "(011)", "contact_strains_percent": [-0.5, -0.8], "area_angstrom2": 52.9, "formula": "Ni26Te26Ti31Zn21", "electron_barrier_eV": 0.77, "hole_barrier_eV": 1.19, "interface_energy_J_per_m2": 0.65, "rough_electron_barriers_at_the_semiconductors_upper_and_lower_faces_from_the_field_in_its_middle_eV": [0.66, 0.88], "k_mesh": [4, 4, 1], "largest_force_eV_per_angstrom": 0.081, "relaxation_settled": true, "thickest_mixed_layer_angstrom": 0.5, "contact_atoms": 57, "contact_atoms_over_3.6_angstrom_from_the_semiconductors": 39, "structure_from_the_learned_potential": {"lattice_angstrom": [[4.324, 6.115, 0.0], [-4.324, 6.115, 0.0], [-1.882, -0.449, 40.393]], "species": ["Ni", "Ni", "Ni", "Ni", "Ni", "Ni", "Ti", "Ti", "Ti", "Ti", "Ti", "Ti", "Ni", "Ni", "Te", "Te", "Te", "Te", "Zn", "Zn", "Te", "Zn", "Te", "Te", "Zn", "Te", "Te", "Zn", "Zn", "Te", "Te", "Zn", "Zn", "Te", "Te", "Zn", "Zn", "Te", "Te", "Zn", "Zn", "Te", "Te", "Zn", "Zn", "Te", "Te", "Zn", "Zn", "Zn", "Te", "Te", "Zn", "Zn", "Te", "Zn", "Te", "Te", "Te", "Ti", "Zn", "Te", "Ti", "Ti", "Ti", "Ti", "Ti", "Ti", "Ni", "Ni", "Ni", "Ni", "Ni", "Ni", "Ti", "Ti", "Ti", "Ti", "Ti", "Ti", "Ni", "Ni", "Ni", "Ni", "Ni", "Ni", "Ti", "Ti", "Ti", "Ti", "Ti", "Ti", "Ni", "Ni", "Ni", "Ni", "Ni", "Ni", "Ti", "Ti", "Ti", "Ti", "Ti", "Ti"], "cartesian_positions_angstrom": [[0.086, 0.848, -15.725], [-1.593, 6.895, -15.808], [0.861, 7.008, -15.714], [-0.423, 10.637, -15.356], [1.215, 4.539, -15.169], [-1.276, 4.507, -15.117], [-1.629, 8.773, -14.343], [1.265, 9.123, -14.344], [2.604, 6.352, -14.24], [-2.932, 5.969, -13.98], [-0.121, 2.687, -13.95], [-0.116, 6.253, -13.417], [1.26, 4.266, -12.636], [-1.319, 4.297, -12.594], [-0.435, 10.624, -12.652], [2.108, 7.884, -11.983], [-2.445, 7.684, -11.902], [0.012, 4.754, -10.176], [-2.127, 3.223, -9.637], [2.132, 3.175, -9.621], [0.0, 10.722, -9.514], [0.006, 6.151, -7.61], [2.184, 7.666, -7.601], [-2.187, 7.643, -7.579], [-0.009, 0.038, -7.454], [0.0, 10.701, -5.405], [0.0, 4.586, -5.405], [2.162, 3.057, -5.405], [-2.162, 3.057, -5.405], [-2.162, 7.643, -3.243], [2.162, 7.643, -3.243], [-4.324, 6.115, -3.243], [0.0, 6.115, -3.243], [0.0, 10.701, -1.081], [0.0, 4.586, -1.081], [-2.162, 9.172, -1.081], [-2.162, 3.057, -1.081], [-2.162, 7.643, 1.081], [2.162, 7.643, 1.081], [-4.324, 6.115, 1.081], [0.0, 6.115, 1.081], [0.0, 10.701, 3.243], [0.0, 4.586, 3.243], [-2.162, 9.172, 3.243], [-2.162, 3.057, 3.243], [-2.162, 7.643, 5.405], [2.162, 7.643, 5.405], [-4.324, 6.115, 5.405], [0.0, 6.115, 5.405], [2.14, 9.198, 7.494], [-0.003, 4.545, 7.538], [-0.003, 10.702, 7.597], [-2.15, 9.145, 7.595], [-0.014, 6.248, 9.475], [2.176, 7.671, 9.634], [-4.267, 6.143, 9.716], [-2.142, 7.726, 9.874], [0.344, 5.254, 12.038], [0.358, 10.705, 12.115], [0.912, 7.996, 12.235], [-1.978, 8.277, 12.707], [-0.648, 1.937, 12.802], [2.249, 6.019, 13.916], [-0.534, 6.641, 14.26], [-2.109, 3.815, 14.225], [-3.566, 6.16, 14.463], [0.744, 3.766, 14.516], [-0.618, 9.558, 14.599], [1.162, 8.037, 15.36], [-0.667, 1.868, 15.449], [-2.336, 8.036, 15.488], [3.395, 5.545, 16.059], [-1.805, 5.595, 15.991], [0.851, 5.628, 16.077], [0.835, 10.143, 17.053], [-0.626, 3.793, 17.128], [2.227, 3.792, 17.312], [-0.565, 7.371, 17.277], [-3.541, 7.105, 17.417], [2.23, 7.287, 17.48], [-1.917, 5.565, 18.504], [0.798, 5.485, 18.586], [3.576, 5.5, 18.585], [-0.427, 9.149, 19.051], [-2.118, 3.078, 19.058], [0.676, 2.993, 19.065], [-2.054, 7.548, 20.142], [0.825, 7.315, 20.292], [-0.662, 1.316, 20.217], [-0.665, 4.665, 20.435], [2.27, 4.542, 20.5], [0.831, 10.889, 20.371], [-2.121, 2.9, 21.599], [0.668, 2.989, 21.576], [-0.421, 9.061, 21.603], [-0.775, 6.6, 22.088], [2.407, 6.532, 22.146], [-3.516, 6.612, 22.066], [-2.09, 4.792, 23.183], [0.765, 5.008, 23.207], [-0.563, 10.859, 23.365], [-0.625, 2.171, 23.506], [-2.093, 8.324, 23.315], [0.832, 8.046, 23.62]]}, "structure_relaxed_in_r2scan": {"lattice_angstrom": [[4.324, 6.115, 0.0], [-4.324, 6.115, 0.0], [-1.879, -0.492, 40.363]], "species": ["Ni", "Ni", "Ni", "Ni", "Ni", "Ni", "Ti", "Ti", "Ti", "Ti", "Ti", "Ti", "Ni", "Ni", "Te", "Te", "Te", "Te", "Zn", "Zn", "Te", "Zn", "Te", "Te", "Zn", "Te", "Te", "Zn", "Zn", "Te", "Te", "Zn", "Zn", "Te", "Te", "Zn", "Zn", "Te", "Te", "Zn", "Zn", "Te", "Te", "Zn", "Zn", "Te", "Te", "Zn", "Zn", "Zn", "Te", "Te", "Zn", "Zn", "Te", "Zn", "Te", "Te", "Te", "Ti", "Zn", "Te", "Ti", "Ti", "Ti", "Ti", "Ti", "Ti", "Ni", "Ni", "Ni", "Ni", "Ni", "Ni", "Ti", "Ti", "Ti", "Ti", "Ti", "Ti", "Ni", "Ni", "Ni", "Ni", "Ni", "Ni", "Ti", "Ti", "Ti", "Ti", "Ti", "Ti", "Ni", "Ni", "Ni", "Ni", "Ni", "Ni", "Ti", "Ti", "Ti", "Ti", "Ti", "Ti"], "cartesian_positions_angstrom": [[0.1, 0.843, -15.749], [-1.625, 6.933, -15.789], [0.847, 7.029, -15.685], [-0.456, 10.65, -15.335], [1.232, 4.557, -15.181], [-1.275, 4.525, -15.122], [-1.623, 8.772, -14.307], [1.277, 9.138, -14.302], [2.624, 6.417, -14.241], [-2.949, 5.961, -13.996], [-0.13, 2.715, -13.915], [-0.109, 6.296, -13.462], [1.265, 4.342, -12.653], [-1.32, 4.334, -12.595], [-0.444, 10.638, -12.649], [2.096, 7.872, -11.969], [-2.386, 7.606, -11.892], [0.021, 4.695, -10.136], [-2.136, 3.215, -9.637], [2.127, 3.138, -9.63], [-0.017, 10.699, -9.503], [0.01, 6.119, -7.662], [2.175, 7.658, -7.579], [-2.177, 7.627, -7.557], [-0.012, 0.04, -7.467], [0.0, 10.701, -5.405], [0.0, 4.586, -5.405], [2.162, 3.057, -5.405], [-2.162, 3.057, -5.405], [-2.162, 7.643, -3.243], [2.162, 7.643, -3.243], [-4.324, 6.115, -3.243], [0.0, 6.115, -3.243], [0.0, 10.701, -1.081], [0.0, 4.586, -1.081], [-2.162, 9.172, -1.081], [-2.162, 3.057, -1.081], [-2.162, 7.643, 1.081], [2.162, 7.643, 1.081], [-4.324, 6.115, 1.081], [0.0, 6.115, 1.081], [0.0, 10.701, 3.243], [0.0, 4.586, 3.243], [-2.162, 9.172, 3.243], [-2.162, 3.057, 3.243], [-2.162, 7.643, 5.405], [2.162, 7.643, 5.405], [-4.324, 6.115, 5.405], [0.0, 6.115, 5.405], [2.132, 9.201, 7.516], [-0.009, 4.554, 7.524], [-0.011, 10.715, 7.589], [-2.155, 9.15, 7.606], [-0.038, 6.278, 9.464], [2.154, 7.683, 9.637], [-4.295, 6.155, 9.735], [-2.166, 7.749, 9.87], [0.303, 5.302, 12.038], [0.335, 10.704, 12.135], [0.962, 8.009, 12.314], [-1.933, 8.373, 12.654], [-0.623, 1.945, 12.825], [2.284, 5.945, 13.86], [-0.564, 6.65, 14.288], [-2.122, 3.815, 14.219], [-3.562, 6.16, 14.481], [0.728, 3.766, 14.513], [-0.632, 9.572, 14.601], [1.134, 8.016, 15.352], [-0.657, 1.888, 15.495], [-2.323, 8.031, 15.513], [3.416, 5.574, 16.069], [-1.805, 5.593, 16.029], [0.85, 5.587, 16.054], [0.848, 10.11, 17.028], [-0.625, 3.773, 17.164], [2.236, 3.838, 17.295], [-0.577, 7.325, 17.303], [-3.522, 7.075, 17.435], [2.215, 7.213, 17.48], [-1.926, 5.54, 18.527], [0.78, 5.493, 18.592], [3.608, 5.499, 18.572], [-0.475, 9.142, 19.039], [-2.145, 3.043, 19.035], [0.765, 2.991, 19.055], [-2.042, 7.503, 20.159], [0.824, 7.342, 20.289], [-0.651, 1.359, 20.199], [-0.647, 4.612, 20.423], [2.29, 4.565, 20.488], [0.828, 10.845, 20.364], [-2.141, 2.918, 21.603], [0.73, 2.975, 21.569], [-0.453, 9.044, 21.602], [-0.738, 6.591, 22.104], [2.406, 6.539, 22.112], [-3.55, 6.593, 22.054], [-2.082, 4.849, 23.159], [0.788, 5.02, 23.173], [-0.578, 10.855, 23.323], [-0.637, 2.192, 23.488], [-2.096, 8.28, 23.323], [0.837, 8.05, 23.634]]}}], "notes_on_the_results": {"notes": ["in cell 1 the two interfaces together are rich in the semiconductor's anions, as the search could choose among a face's endings and add atoms; a real contact with fewer to draw on could have another barrier", "the search could add or remove atoms at the chemical potentials given, as if from a reservoir, and the interface energy includes what that gained; had the two crystals been their only source, with pure elements left over, the same cells would give 1.39 J/m², or less if those elements reacted in turn", "the calculated gap is 0.2 to 0.4 eV narrower than the measured one"]}, "run_times": ["structure search with the learned potential PET-MAD (104 atoms): 423 s on 16 vCPUs (Intel Xeon).", "r²SCAN relaxation in our DFT code (104 atoms): 71 s on 16 vCPUs (AMD EPYC).", "r²SCAN single point in our DFT code (104 atoms): 490 s on 16 vCPUs (AMD EPYC)."]}